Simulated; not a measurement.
{"formula": "Fe4Ni7Pt", "space_group": "P-1", "property": "relaxed structure and formation energy", "method": {"name": "r²SCAN", "program": "dft", "known_error": "On magnetic metals in our tests, it missed measured formation enthalpies by 0.08 eV per atom and volumes by 2% on average. Its competing phases and elements may have used any of our builds. Put on one zero, their energies agreed within 0.13 meV per atom in nine of ten, but about one magnetic run in fifty ended in another state."}, "notes": ["A learned potential took the relaxation's first steps, and DFT finished it. No distortion of lower symmetry was looked for, except any that an order of spins or orbitals brings, so the crystal may be unstable against one.", "The values with spin–orbit coupling rest on a further run, with no atom moved and the spins started along c. All the others leave it out.", "The hull is built from a list of measured and predicted phases of these elements, in the same method. Most of those were relaxed by a learned potential and then loosely by DFT, which in a few left the potential's cell as it was.", "In our tests the cohesive energies of 22 transition metals missed by 0.4 eV per atom on average, and a compound carries its elements' errors in proportion.", "The states at the Fermi level are averaged over about 0.1 eV.", "A label such as Fe1 counts that element's sites, in the structure's order.", "The formation energy is relative to ferromagnetic bcc Fe, ferromagnetic fcc Ni and fcc Pt.", "Our list of phases has no other structure of this formula, so none was compared.", "r²SCAN puts the magnetic metals Cr, Fe and Co too low in energy beside many of their compounds, so one that has been made can seem unstable, most of all where that element is among its competing phases. In our tests, the formation energies of CoSb, Co₂P, Zr₂Co, HfCo₂, FeGe, FeSi and Cr₃Si lay about 0.1 to 0.2 eV per atom above measured ones, but those of Pt's alloys with Cr or Fe (CrPt₃, FePt, FePt₃ and Fe₃Pt) lay about as far below.", "r²SCAN can give a metal moments that are too large, or that the real one lacks, and can choose the wrong order."], "structure": {"cell": {"a": 4.414, "b": 5.048, "c": 6.635, "alpha": 100.66, "beta": 108.09, "gamma": 90.43}, "sites": [["Fe", "2i", 0.18, 0.9252, 0.6703], ["Fe", "2i", 0.3271, 0.334, 0.337], ["Ni", "1a", 0, 0, 0], ["Ni", "2i", 0.1688, 0.4156, 0.6581], ["Ni", "2i", 0.3302, 0.8383, 0.339], ["Ni", "2i", 0.5, 0.7543, 0.9963], ["Pt", "1c", 0, 0.5, 0]], "relaxed_in": "r²SCAN", "before_relaxation": {"source": "a calculated one from the Alexandria database", "space_group": "P-1", "cell": {"a": 4.415, "b": 5.099, "c": 6.725, "alpha": 101, "beta": 108.9, "gamma": 90.1}, "sites": [["Fe", "2i", 0.1749, 0.923, 0.6698], ["Fe", "2i", 0.3338, 0.3341, 0.3376], ["Ni", "1a", 0, 0, 0], ["Ni", "2i", 0.1668, 0.4151, 0.6583], ["Ni", "2i", 0.3325, 0.8393, 0.3394], ["Ni", "2i", 0.4989, 0.7553, 0.9974], ["Pt", "1c", 0, 0.5, 0]]}}, "values": {"formation_energy_eV_per_atom": -0.093, "energy_above_hull_meV_per_atom": 75, "cohesive_energy_eV_per_atom": 4.84, "band_gap_eV": 0.0, "states_at_fermi_level_per_eV_per_atom": 0.73, "unenhanced_sommerfeld_coefficient_mJ_per_K2_per_mol_of_atoms": 1.73, "density_g_per_cm3": 10.0, "volume_Å3_per_atom": 11.48, "magnetic_order": "ferromagnetic", "kind_of_order_is_decided_in_this_method": true, "net_moment_μB_per_formula_unit": 17.39, "formation_energy_with_spin_orbit_eV_per_atom": -0.093, "band_gap_with_spin_orbit_eV": 0.0, "states_at_fermi_level_with_spin_orbit_per_eV_per_atom": 0.73, "dimensions_of_bonding": 3, "is_polar": false, "nearest_neighbours_Å": {"Fe–Ni": 2.41, "Ni–Ni": 2.47, "Ni–Pt": 2.52}, "neighbours": {"Fe1": "9 Ni at 2.45 to 2.56 Å and 3 Fe (1 at 2.56 and 2 at 2.57 Å) [cuboctahedron]", "Fe2": "8 Ni at 2.41 to 2.55 Å, 3 Fe (1 at 2.53, 1 at 2.56 and 1 at 2.57 Å) and 1 Pt at 2.55 Å [cuboctahedron]", "Ni1": "6 Ni (2 at 2.51, 2 at 2.54 and 2 at 2.55 Å), 4 Fe (2 at 2.52 and 2 at 2.55 Å) and 2 Pt at 2.52 Å [cuboctahedron]", "Ni2 and Ni3": "6 Fe at 2.41 to 2.56 Å, 5 Ni at 2.47 to 2.61 Å and 1 Pt at 2.56 to 2.57 Å [cuboctahedron]", "Ni4": "7 Ni at 2.47 to 2.61 Å, 3 Fe (1 at 2.49, 1 at 2.50 and 1 at 2.52 Å) and 2 Pt at 2.55 and 2.56 Å [cuboctahedron]", "Pt": "10 Ni at 2.52 to 2.57 Å and 2 Fe at 2.55 Å [cuboctahedron]"}, "lowest_mixture_of_other_formulas": [{"formula": "FeNi3", "space_group": "Pm-3m", "share_of_atoms": 0.667, "formation_energy_eV_per_atom": -0.13, "structure_is_from": "the Materials Project"}, {"formula": "Fe2NiPt", "space_group": "P4/mmm", "share_of_atoms": 0.333, "formation_energy_eV_per_atom": -0.246, "structure_is_from": "Alexandria"}], "energy_above_that_mixture_meV_per_atom": 75}, "run_times": {"relaxation_and_ground_state": ["The learned potential PET-OMat, first guess at the structure, which DFT may not use (12 atoms): 8 s on 4 vCPUs (Intel Xeon).", "r²SCAN single point (12 atoms, 72 k-points, spin-polarised): 51 s on 4 vCPUs (Intel Xeon).", "r²SCAN single point, 40 runs: from 17 s (12 atoms, 240 k-points, spin-polarised, light settings) to 6.5 min (24 atoms, 336 k-points, spin-polarised) on 16 vCPUs, summing to 39 min.", "r²SCAN relaxation, 4 runs (spin-polarised): from 62 s (12 atoms, 280 k-points, 6 steps) to 4.3 min (24 atoms, 160 k-points, 5 steps) on 16 vCPUs, summing to 7.9 min.", "r²SCAN single point with band energies, 3 runs (12 atoms, 700 k-points, spin-polarised): from 48 s (bands at 290 k-points) to 2.3 min (bands at 289 k-points) on 16 vCPUs, summing to 4.5 min.", "r²SCAN single point with density of states (12 atoms, 144 k-points, 1,152-point k-mesh for the density of states, spin-polarised): 25 s on 16 vCPUs (AMD EPYC).", "r²SCAN+SOC single point with density of states (12 atoms, 144 k-points, 1,152-point k-mesh for the density of states): 5.1 min on 16 vCPUs (Intel Xeon).", "Together these used 15 vCPU-hours."]}}